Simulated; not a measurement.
{"material": "amorphous C₇₈H₁₄Si₈ at 2.128 g/cm³", "family": "covalent amorphous films", "design": {"base": "C", "second": "H", "second_percent": 14, "third": "Si", "third_percent": 8, "fourth": null, "fourth_percent": 0, "packing": 72}, "nominal_atomic_percent": {"C": 78.0, "H": 14.0, "Si": 8.0}, "method": "One cell of this glass, which learned potentials quenched from the melt and DFT then relaxed. One cell's values scatter about the glass's. Springs hindered gas molecules from forming while it was hot, and where there is Si they also hinder any O from bonding to C or H. The density is an input. So fast a quench leaves far more dangling bonds than a real film has, and the composition may really crystallise or unmix. VASP then calculated the cells in r²SCAN+rVV10 at one k-point, without spin. A cell counts as relaxed if no force is over 0.15 eV/Å. A learned potential proposes how the ions follow a strain or a field, and directions in which it slides are pinned. That can leave one cell's modulus a fifth too high. The moduli are Voigt's averages, an upper bound. Neighbours are counted within 0.4 Å of the sum of their covalent radii but not across four-membered rings, and their means are over the atoms other than hydrogen. The mean bond length averages each kind of bond's median, and leaves out bonds to hydrogen. The formation energy is from the elements' crystals and molecules, whose runs had their own cutoff and k-meshes, with no correction. The electrons' responses are plain r²SCAN's. The spectrum is of independent electrons on a finer mesh, with the empty bands raised by HSE06's shift. The index is at 633 nm, from ε∞ in a finite field, with that spectrum's dispersion. A defect's absorption can pull a cell's index below √ε∞.", "check_against_measurements": {"summary": "Against measurements on deposited films, at their measured densities, this method's mean error, and its root-mean-square error in a change, were: Young's modulus 15% high and 31% (9 cases, and 4 with no value); index 31% high and 76% (10 cases, and 7 with no value); dielectric constant κ 4% low and 23% (13 cases, and 1 with no value). Over amorphous materials of all sorts, they were 1% high and 2% for 50 bond lengths, and 1% high and 13% for 53 coordination numbers. The index did no better than predicting no change. No formation energy or thermal conductivity was compared.", "properties": {"Young's modulus": {"bar": "missed, with an error in a change of 31%, against a bar of 22% and 143% for predicting no change", "least_change_taken_as_resolved": "37%"}, "dielectric constant κ": {"bar": "missed, with an error in a change of 23%, against a bar of 15% and 40% for predicting no change", "least_change_taken_as_resolved": "27%"}, "mean bond length": {"bar": "missed, with an error in a change of 2.7% among films, against a bar of 2% and 22% for predicting no change", "least_change_taken_as_resolved": "4%"}, "mean coordination number": {"bar": "missed, with an error in a change of 13% (15% among films), against a bar of 10% and 69% for predicting no change", "least_change_taken_as_resolved": "17%"}}, "failed": {"refractive index": "an error in a change of 76%, against a bar of 3.5% and 18% for predicting no change"}}, "atoms_in_the_cell": {"C": 89, "H": 16, "Si": 9}, "density_g_per_cm3": 2.128, "youngs_modulus_gpa": 203.931, "mean_coordination": 3.224, "mean_bond_length_angstrom": 1.539, "formation_energy_ev_per_atom": 0.386, "pressure_gpa": 0.581, "bulk_modulus_gpa": 145.535, "shear_modulus_gpa": 80.512, "failures": [], "structure_from_the_learned_potential": {"cubic_cell_side_angstrom": 10.145, "positions_angstrom": {"C": [[1.424, 0.846, 9.864], [2.266, 5.024, 2.033], [0.06, 9.977, 8.162], [4.28, 0.665, 4.86], [3.178, 4.459, 2.919], [6.695, 1.965, 8.792], [1.69, 5.625, 9.829], [9.785, 0.165, 2.13], [3.644, 0.846, 7.192], [3.77, 4.401, 0.199], [4.946, 0.029, 2.404], [5.217, 4.494, 4.777], [0.515, 9.863, 9.477], [8.554, 7.128, 1.861], [3.565, 3.836, 6.652], [7.147, 4.185, 1.471], [9.529, 5.193, 0.696], [8.167, 3.602, 9.656], [8.488, 0.548, 1.454], [5.544, 4.244, 3.394], [4.873, 6.683, 7.14], [2.631, 9.463, 2.198], [1.359, 6.589, 7.512], [7.588, 5.017, 5.008], [8.095, 7.544, 0.56], [6.137, 3.633, 0.641], [0.374, 4.99, 9.872], [7.343, 6.691, 6.96], [5.146, 7.408, 8.433], [5.92, 7.834, 1.379], [1.477, 4.089, 4.74], [1.489, 8.554, 2.132], [6.249, 5.174, 5.483], [9.241, 3.703, 3.83], [2.258, 3.618, 7.114], [8.686, 8.147, 8.46], [4.444, 7.919, 1.389], [2.626, 0.302, 3.097], [7.492, 7.419, 8.109], [1.614, 3.205, 8.396], [3.931, 9.39, 1.497], [2.616, 5.049, 0.67], [6.889, 4.298, 2.864], [6.563, 0.035, 4.207], [2.894, 0.505, 9.587], [9.086, 1.977, 8.152], [3.955, 0.045, 0.228], [3.998, 7.405, 6.12], [7.394, 0.632, 6.856], [0.278, 9.217, 1.572], [5.024, 0.742, 7.598], [7.934, 4.412, 3.814], [5.579, 0.398, 5.252], [9.329, 9.067, 7.603], [0.171, 0.78, 3.337], [1.919, 1.296, 5.17], [0.208, 1.251, 7.706], [6.859, 3.053, 9.636], [2.144, 6.28, 8.747], [4.771, 3.94, 1.065], [2.826, 4.277, 4.323], [7.299, 1.251, 3.517], [9.588, 6.187, 1.782], [7.902, 7.779, 2.948], [7.761, 1.489, 7.914], [7.297, 0.947, 1.994], [6.132, 6.133, 6.544], [5.244, 0.658, 0.08], [5.993, 0.536, 6.582], [1.475, 1.713, 8.522], [3.998, 0.843, 3.38], [0.318, 4.326, 3.926], [6.37, 7.505, 9.005], [5.933, 9.351, 3.172], [3.877, 4.203, 5.285], [2.78, 1.013, 8.287], [1.153, 3.795, 6.142], [5.567, 1.113, 8.911], [5.918, 0.738, 1.386], [3.262, 0.86, 5.799], [9.231, 3.159, 8.851], [9.043, 8.105, 9.82], [1.485, 0.679, 3.851], [4.492, 4.137, 2.456], [6.716, 7.645, 0.277], [10.114, 8.91, 0.167], [8.356, 4.376, 0.653], [0.323, 3.955, 8.8], [6.577, 8.259, 2.617]], "H": [[0.6, 7.342, 7.753], [4.543, 7.928, 5.335], [4.278, 5.815, 7.457], [3.941, 4.362, 9.279], [8.429, 0.245, 0.42], [2.281, 2.255, 4.759], [1.704, 7.688, 1.508], [6.639, 2.105, 3.679], [4.098, 7.427, 2.308], [7.301, 9.519, 4.672], [4.291, 7.821, 8.943], [1.199, 1.338, 0.663], [3.978, 7.401, 0.558], [3.186, 6.517, 8.77], [4.399, 3.692, 7.328], [4.063, 1.911, 3.146]], "Si": [[1.113, 7.788, 3.966], [8.722, 6.101, 5.921], [0.393, 1.956, 6.008], [2.271, 7.384, 6.022], [0.774, 5.774, 2.897], [9.052, 1.838, 4.183], [0.263, 5.106, 7.118], [8.998, 7.988, 4.47], [8.673, 9.723, 6.008]]}}, "structure_relaxed_by_dft": {"cubic_cell_side_angstrom": 10.145, "positions_angstrom": {"C": [[1.411, 0.893, 9.871], [2.252, 5.003, 2.041], [0.064, 9.978, 8.176], [4.261, 0.651, 4.838], [3.185, 4.456, 2.932], [6.674, 1.972, 8.771], [1.696, 5.62, 9.829], [9.788, 0.157, 2.133], [3.621, 0.805, 7.163], [3.755, 4.364, 0.202], [4.927, 0.04, 2.406], [5.232, 4.48, 4.791], [0.521, 9.882, 9.498], [8.541, 7.106, 1.888], [3.587, 3.85, 6.675], [7.152, 4.211, 1.466], [9.526, 5.211, 0.689], [8.153, 3.599, 9.656], [8.485, 0.547, 1.458], [5.553, 4.27, 3.4], [4.907, 6.687, 7.135], [2.626, 9.476, 2.195], [1.417, 6.606, 7.513], [7.607, 4.992, 5.013], [8.101, 7.56, 0.604], [6.135, 3.625, 0.642], [0.367, 5.002, 9.869], [7.372, 6.692, 6.96], [5.167, 7.421, 8.42], [5.899, 7.824, 1.385], [1.485, 4.082, 4.749], [1.501, 8.531, 2.181], [6.274, 5.15, 5.504], [9.238, 3.702, 3.796], [2.273, 3.642, 7.115], [8.715, 8.121, 8.485], [4.414, 7.923, 1.374], [2.613, 0.333, 3.074], [7.519, 7.421, 8.12], [1.617, 3.216, 8.405], [3.923, 9.395, 1.487], [2.601, 5.026, 0.682], [6.89, 4.334, 2.862], [6.551, 0.032, 4.206], [2.871, 0.522, 9.567], [9.058, 1.997, 8.108], [3.949, 0.068, 0.228], [4.063, 7.391, 6.076], [7.372, 0.577, 6.872], [0.301, 9.209, 1.587], [5.002, 0.733, 7.577], [7.943, 4.408, 3.802], [5.557, 0.388, 5.235], [9.366, 9.045, 7.624], [0.157, 0.767, 3.338], [1.911, 1.304, 5.155], [0.175, 1.249, 7.692], [6.851, 3.05, 9.645], [2.186, 6.272, 8.754], [4.772, 3.941, 1.07], [2.845, 4.268, 4.333], [7.279, 1.248, 3.517], [9.595, 6.188, 1.793], [7.872, 7.774, 2.968], [7.732, 1.494, 7.899], [7.293, 0.949, 2.002], [6.161, 6.12, 6.555], [5.218, 0.684, 0.081], [5.976, 0.533, 6.565], [1.46, 1.733, 8.507], [3.989, 0.866, 3.366], [0.324, 4.309, 3.935], [6.388, 7.503, 9.023], [5.899, 9.349, 3.173], [3.898, 4.191, 5.3], [2.752, 0.995, 8.27], [1.181, 3.791, 6.151], [5.536, 1.141, 8.886], [5.911, 0.74, 1.4], [3.237, 0.825, 5.786], [9.203, 3.188, 8.819], [9.059, 8.104, 9.856], [1.475, 0.684, 3.843], [4.497, 4.151, 2.466], [6.714, 7.656, 0.292], [10.137, 8.913, 0.182], [8.344, 4.401, 0.655], [0.298, 3.991, 8.771], [6.55, 8.242, 2.621]], "H": [[0.67, 7.376, 7.75], [4.627, 7.922, 5.309], [4.3, 5.812, 7.454], [3.911, 4.313, 9.277], [8.437, 0.264, 0.413], [2.278, 2.271, 4.776], [1.735, 7.672, 1.542], [6.615, 2.101, 3.689], [4.044, 7.417, 2.277], [7.273, 9.506, 4.675], [4.299, 7.844, 8.907], [1.187, 1.409, 0.663], [3.967, 7.413, 0.522], [3.238, 6.482, 8.798], [4.427, 3.654, 7.34], [4.075, 1.941, 3.148]], "Si": [[1.102, 7.793, 3.99], [8.741, 6.11, 5.905], [0.374, 1.929, 5.997], [2.338, 7.376, 6.016], [0.781, 5.775, 2.92], [9.035, 1.84, 4.164], [0.289, 5.137, 7.122], [8.98, 7.986, 4.479], [8.685, 9.709, 6.066]]}}, "run_times": ["melt and quenches on learned NEPs in LAMMPS, and an anneal on PET-MAD-S 1.6, 6 runs (113 to 114 atoms): 3,623 to 3,781 s each on 4 vCPUs (Intel Xeon).", "r²SCAN+rVV10 relaxation in VASP, 4 runs (113 to 114 atoms): 300 to 638 s each on 16 vCPUs (AMD EPYC, Intel Xeon).", "a step, with no result, 3 runs: 35 to 5,634 s each on 16 vCPUs (AMD EPYC, Intel Xeon).", "r²SCAN+rVV10 elastic constants in VASP, 4 runs (113 to 114 atoms): 606 to 1,197 s each on 16 vCPUs (AMD EPYC, Intel Xeon).", "HSE06 levels in VASP, 3 runs (113 atoms): 100 to 206 s each on 16 vCPUs (AMD EPYC).", "r²SCAN optical spectrum in VASP, 3 runs (113 atoms): 479 to 588 s each on 16 vCPUs (AMD EPYC)."]}